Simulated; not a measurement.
{"formula": "LiTaO3", "space_group": "Cmcm", "property": "large polarons", "method": {"name": "r²SCAN, by Fröhlich's model and Feynman's solution of it, from the band masses, the Born charges and the vibrations at Γ", "program": "dft", "known_error": "In our tests on six simple semiconductors and halides, the electrons' coupling lay within 20% of the value that follows from measurements in five (listed by Devreese, arXiv:cond-mat/0004497) and was half of it in CuCl (whose measured phonon we took from memory), and holes, edges of d or f bands and compounds of Pb, Bi or Po weren't tested."}, "notes": ["Spin–orbit coupling is left out. Where an edge is made of the levels of Ta, other than s levels, it can change that carrier's mass severalfold, and the other values change with the mass.", "Masses are in electron masses, at the polar phonons' energy from each band edge, and α is the Fröhlich coupling. The model leaves out short-range forces, which can trap a carrier whatever its α.", "Here k is in the reciprocal vectors of the cell that is given.", "The remaining notes are on the crystal's structure and ground state.", "In a wide-gap oxide of Ti, V, Nb, Ta, Mo or W, the gap in r²SCAN is typically 0 to 15% below the measured edge of absorption, by our tests."], "caution": "Some of these results are doubtful; see the notes after them.", "values": {"electron_frohlich_coupling": null, "electron_polaron_binding_meV": null, "electron_polaron_mass_m_e": null, "hole_frohlich_coupling": null, "hole_polaron_binding_meV": null, "hole_polaron_mass_m_e": null, "mean_longitudinal_polar_phonon_meV": null}, "structure": {"cell": {"a": 7.47, "b": 7.589, "c": 7.639}, "sites": [["Li", "4c", 0, 0.0142, 0.25], ["Li", "4c", 0, 0.4582, 0.25], ["Ta", "8d", 0.25, 0.25, 0], ["O", "8e", 0.3195, 0, 0], ["O", "8f", 0, 0.1841, 0.5613], ["O", "8g", 0.1832, 0.2344, 0.25]], "relaxed_in": "r²SCAN", "starting_structure": "a guess, made by putting other elements into another crystal's structure, and relaxing or resizing it with learned potentials"}, "ground_state": {"method": "r²SCAN", "program": "dft", "energy_above_hull_meV_per_atom": 51, "magnetic_order": "none"}, "notes_on_the_results": {"notes": ["A vibration at Γ is imaginary, at 148i cm⁻¹, so the crystal would distort. That vibration's kinetic energy is 95% O.", "ε∞ is 4.91. What follows is for the undistorted crystal, and leaves out any vibration that stays imaginary with the long wave's own field. By the others, 1/ε∞ − 1/ε₀, as a mean over directions, is 0.210. The longitudinal polar modes that screen most lie between 37 and 108 meV. Of all this, only ε∞ counts as a value.", "Electrons, at Γ: the conductivity mass is 0.57, and α uses ⟨√m⟩² = 0.69. Summed over the polar modes, α is 2.50, and with a mean phonon of 73 meV the length √(ħ/2mω) is 8.7 Å. The polaron is bound by 189 meV, and its mass is 1.2. With the band's anisotropy, the coupling is taken to add to the polaron's mass as α = 3.24 would in a round band. By direction and band, the masses run from about 0.37 to 3.2 or more, so one mass stands for them only roughly. None of these numbers for the electrons counts as a value, since the crystal would distort.", "Holes, at a point near k = (0.25, 0, 0): the conductivity mass is 2.4, and α uses ⟨√m⟩² = 2.9. Summed over the polar modes, α is 5.10, and with a mean phonon of 73 meV the length √(ħ/2mω) is 4.3 Å. The polaron is bound by 400 meV, and its mass is 16. With the band's anisotropy, the coupling is taken to add to the polaron's mass as α = 5.95 would in a round band. By direction and band, the masses run from about 1.6 to 9.8 or more, so one mass stands for them only roughly. The polaron's mass is unsure, since at so strong a coupling it rises steeply with any error in α, and the carrier may trap itself. None of these numbers for the holes counts as a value, since the crystal would distort, and since in r²SCAN another valley at a point near k = (0, 0.17, 0), or a flat stretch of the band, lies within 0.05 eV of their edge, and the model leaves that out.", "The remaining notes are on the crystal's structure and ground state.", "The crystal lies 51 meV per atom above another structure of this formula, a measured one (COD 2101846) in space group R3c."]}, "run_times": {"this_property": ["r²SCAN DFPT Γ-point phonons, permittivity and Born charges with their ground state (20 atoms, 36 k-points, further k-points of its own for the field's response): 60 s on 16 vCPUs (Intel Xeon).", "r²SCAN single point with band energies, 2 runs (20 atoms, 36 k-points): 6 s (bands at 56 k-points) and 10 s (bands at 98 k-points) on 16 vCPUs (Intel Xeon).", "r²SCAN single point with band energies, 2 runs (20 atoms, 36 k-points, bands at 7 k-points): 10 to 11 s each on 4 vCPUs (Intel Xeon).", "Together these used 22 vCPU-minutes."]}}